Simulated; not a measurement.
{"compound": "Er(ptac)3(bipy)", "formula": "C34H38ErF9N2O6", "g_per_mol": 908.9, "ligands_with_charges_guessed_from_their_bond_lengths": {"ptac": "CC(C)(C)C(=O)C=C([O-])C(F)(F)F, bound by 2 O", "bipy": "c1ccnc(c1)-c1ccccn1, bound by 2 N"}, "crystal": "The start is a measured structure (at 293 K, Pablo Martin-Ramos et al., 2013, doi:10.1039/C3TC00649B; COD 7233199). As it's used here, it's in P-1 and is made of molecules, with 2 C34H38ErF9N2O6 in a primitive cell.", "method": "Plane-wave PAW DFT in VASP 6.6.1, at 520 eV, without spin–orbit coupling. rev-vdW-DF2 relaxed the crystal, with its cell and in its starting symmetry unless a mode at Γ proved clearly unstable, and the free molecule. r²SCAN-D4, r²SCAN+rVV10 and, in all but the dearest crystals, PBE0-D4 are single points on those structures. The compound is taken to stay this crystal and to evaporate whole: melting, other crystal forms, the loss of a ligand and decomposition weren't calculated, so a value doesn't show that it can be sublimed. Each molecule is in a cube that keeps it over 9 Å from its images, with a dipole correction. The crystal's k-mesh is 2×2×1 for its energies, in a primitive cell of 9.5×11.9×17.4 Å, and repeats over at least 10.5 Å for its relaxation. PBE0's exact exchange is cut off at 7 Å in both phases. No larger or smaller molecule was tried in the vapour. Its vibrations weren't calculated, so it has no vapour pressure, and the crystal's stability is untested.", "known_errors": ["In a check against measurements, rev-vdW-DF2 met our marks for enthalpies and temperatures, but missed our mark for changes between like compounds. They're mostly halides, carbonyls, cyclopentadienyls and β-diketonates, with no amide or alkoxide. Some vibrations, single points and gases' shapes were redone after its first scores.", "On 69 measured crystals the enthalpy's mean error was 13% in rev-vdW-DF2, 13% in r²SCAN-D4, 19% in r²SCAN+rVV10 and 11% in PBE0-D4, with biases of +8%, +3%, +17% and +3%. Part of that is the measurements', as two of one compound differ by 13% on average, in the 39 that have several. In rev-vdW-DF2 the change between 92 like pairs was off by 14 kJ/mol (81% of its mean size), with the right sign in 40 of the 53 changes of 10 kJ/mol or more.", "On 29, the kelvins at which a measured pressure is reached were off by 8%, 12%, 8% and 12%, in that order of methods, and the pressures by a mean 1.0, 1.6, 1.0 and 1.7 powers of ten. For the 16 metal-organics, hypothetical packings included, log10 of the calculated pressure over the measured one averaged +1.2, +1.9, +0.1 and +2.4, and 9 M(acac)3's entropies of sublimation were 12 to 20% too high, which r²SCAN+rVV10's high enthalpies offset.", "Hypothetical packings were off by 24% in 25 enthalpies and 15% in 6 temperatures, in rev-vdW-DF2. The worst temperature, ZrBr4's, was off by -44%.", "A second DFT program, our DFT code, repeated 44 early crystals' static energies on the same structures. It differed by a mean 1.5% in r²SCAN+rVV10, but was always lower in rev-vdW-DF2: by 4 to 7% for compounds with carbon, and by up to 18% for halides.", "In small crystals, 680 eV (six tested) or finer grids (five) moved the static energies by 0.6% at most. Another 3 Å on the least vacuum and the mesh's least repeat (eleven) moved them by up to 0.3%, or 2% in SbI3. A larger cell for the vibrations moved six crystals' entropies by up to 1.6%, and their lowest optical modes by up to 7%, but in 39 whose first cell had forces of over 0.04 eV/Å it moved the entropy by up to 6%, and in 17 of those a low mode by 10 to 58%. ", "For a random 30 early molecules of over 35 atoms, a longer search of the gas's shapes, from another seed, gained at most 0.6 kJ/mol (0.3% of the static energy). "], "spin": {"net_unpaired_electrons": "0", "about": "No other spin of the crystal's own molecule was calculated. The 4f shell of Er is held in the core, and isn't counted."}, "sublimation": [{"change": "Er(ptac)3(bipy), crystal → Er(ptac)3(bipy), gas", "static_energy_kJ_per_mol": {"rev-vdW-DF2": 207.8, "r²SCAN-D4": 191.0, "r²SCAN+rVV10": 225.5, "PBE0-D4": 180.0, "range": "45.5 kJ/mol, 23% of their mean size"}, "enthalpy_at_298_K_kJ_per_mol_guessed_as_2RT_less": {"rev-vdW-DF2": 202.8, "r²SCAN-D4": 186.1, "r²SCAN+rVV10": 220.6, "PBE0-D4": 175.0, "range": "45.6 kJ/mol, 23% of their mean size"}}], "parts_of_the_first_static_energy_kJ_per_mol": {"parting_the_rigid_molecules_in_rev-vdW-DF2": 224.9, "their_relaxing_in_the_gas_in_rev-vdW-DF2": -17.1, "the_D4_term_of_r²SCAN-D4": 115.7, "the_D4_term_of_PBE0-D4": 186.4}, "in_rev-vdW-DF2": {"mean_bonds_Å": {"measured": {"Er–O": 2.306, "Er–N": 2.529}, "relaxed_crystal": {"Er–O": 2.301, "Er–N": 2.513}, "gas": {"Er–O": 2.29, "Er–N": 2.521}}, "crystal": {"density_g_per_cm3": 1.644, "short_contacts_between_molecules_Å": {"F···H": 2.42, "O···H": 2.46, "C···H": 2.74, "Er···C": 4.18}, "space_group": "P-1", "hall_symbol": "-P 1", "cell_Å_and_degrees": [9.479, 11.948, 17.435, 98.906, 102.878, 102.468], "fractional_sites": "Er 0.4464 0.4519 0.2423; F 0.0505 0.1289 0.2497; F 0.0252 0.2433 0.3544; F 0.1316 0.0996 0.3712; F 0.1393 0.7366 0.1927; F 0.1032 0.6938 0.3062; F 0.2420 0.8666 0.3064; F 0.0082 0.3138 0.0048; F 0.9242 0.1865 0.0730; F 0.0152 0.1305 0.9723; O 0.2619 0.3431 0.2884; O 0.3078 0.5860 0.2572; O 0.2464 0.3586 0.1288; O 0.5680 0.4137 0.3601; O 0.6121 0.6247 0.3138; O 0.4740 0.2686 0.2028; N 0.6886 0.4652 0.2056; N 0.4787 0.5596 0.1308; C 0.9571 0.4694 0.1645; C 0.5196 0.6908 0.0145; C 0.9239 0.4139 0.2253; C 0.3840 0.6689 0.0354; C 0.8561 0.5248 0.1259; C 0.6333 0.6453 0.0520; C 0.3975 0.2613 0.3895; C 0.4850 0.7733 0.3181; C 0.2528 0.1556 0.1066; C 0.7880 0.4134 0.2433; C 0.3693 0.6036 0.0941; C 0.7227 0.5224 0.1484; C 0.6093 0.5784 0.1095; C 0.2717 0.2703 0.3345; C 0.3438 0.6971 0.2832; C 0.1919 0.2503 0.0960; C 0.5416 0.3389 0.4030; C 0.6170 0.7325 0.3327; C 0.3962 0.1697 0.1593; C 0.1203 0.1845 0.3276; C 0.2078 0.7497 0.2728; C 0.0350 0.2199 0.0361; C 0.6635 0.4323 0.5452; C 0.6539 0.2189 0.4975; C 0.8209 0.3765 0.4551; C 0.8356 0.8378 0.2961; C 0.8723 0.7583 0.4228; C 0.7707 0.9352 0.4176; C 0.5925 0.0879 0.1179; C 0.5441 0.0719 0.2519; C 0.3588 0.9475 0.1258; C 0.6697 0.3393 0.4745; C 0.7729 0.8173 0.3689; C 0.4697 0.0676 0.1632; H 0.0618 0.4696 0.1482; H 0.5368 0.7417 0.9690; H 0.0026 0.3719 0.2577; H 0.2909 0.7015 0.0070; H 0.8811 0.5691 0.0786; H 0.7393 0.6605 0.0360; H 0.3828 0.1950 0.4253; H 0.4927 0.8660 0.3368; H 0.1884 0.0691 0.0715; H 0.7553 0.3699 0.2896; H 0.2656 0.5849 0.1127; H 0.7556 0.4396 0.5985; H 0.5566 0.4091 0.5615; H 0.6759 0.5188 0.5289; H 0.6420 0.1493 0.4452; H 0.5578 0.1948 0.5228; H 0.7553 0.2212 0.5438; H 0.8319 0.3102 0.4069; H 0.9124 0.3851 0.5090; H 0.8348 0.4611 0.4365; H 0.8398 0.7540 0.2611; H 0.9500 0.8959 0.3174; H 0.7660 0.8793 0.2557; H 0.8783 0.6747 0.3889; H 0.8283 0.7405 0.4744; H 0.9865 0.8168 0.4465; H 0.8865 0.9900 0.4434; H 0.7198 0.9236 0.4679; H 0.7101 0.9850 0.3802; H 0.6523 0.0183 0.1210; H 0.6751 0.1731 0.1449; H 0.5438 0.0854 0.0538; H 0.4599 0.0572 0.2864; H 0.6251 0.1571 0.2805; H 0.6038 0.0025 0.2547; H 0.2636 0.9339 0.1528; H 0.4165 0.8783 0.1363; H 0.3145 0.9356 0.0602"}, "gas": {"Er(ptac)3(bipy)": {"search": "The learned potential OrbMol-v2 relaxed 32 shaken starts, with any groups turned, and no other isomer tried. DFT relaxed the shape that it has in the crystal's start, and the potential's lowest. The second ended lower, by 0.9 kJ/mol.", "ligand_atoms_at_bonding_distance": "Er has 2 N and 6 O", "dipole_D": 13.57, "structure_Å": "Er 0.202 -0.068 -0.027; F -4.632 0.148 -0.379; F -4.456 1.146 1.570; F -5.222 -0.910 1.451; F 0.623 4.840 0.224; F -0.905 4.444 1.755; F 1.115 5.057 2.354; F -0.867 1.946 -4.555; F -2.203 2.799 -3.034; F -2.980 1.342 -4.480; O -2.004 0.211 0.485; O 0.104 2.095 0.695; O -0.549 0.882 -1.946; O -0.252 -1.648 1.566; O 1.860 0.158 1.564; O -0.770 -1.784 -1.226; N 2.055 -1.641 -0.650; N 2.183 0.956 -1.227; C 4.209 -3.391 -0.865; C 4.483 2.251 -2.104; C 2.956 -3.859 -0.474; C 3.280 2.944 -2.000; C 4.364 -2.039 -1.155; C 4.513 0.895 -1.787; C -2.607 -1.708 1.793; C 1.919 2.424 2.232; C -2.119 -0.698 -2.834; C 1.908 -2.946 -0.383; C 2.153 2.254 -1.558; C 3.264 -1.179 -1.040; C 3.338 0.268 -1.355; C -2.844 -0.544 1.058; C 0.825 2.809 1.459; C -1.488 0.536 -2.733; C -1.299 -2.180 2.061; C 2.382 1.083 2.262; C -1.704 -1.831 -2.087; C -4.298 -0.045 0.928; C 0.411 4.295 1.465; C -1.901 1.656 -3.704; C -0.638 -2.660 4.383; C -2.327 -4.180 3.301; C 0.063 -4.231 2.552; C 4.649 0.078 2.237; C 3.041 -0.445 4.098; C 4.148 1.808 3.985; C -1.752 -4.270 -1.467; C -3.885 -3.042 -1.935; C -2.285 -3.569 -3.816; C -1.074 -3.329 3.060; C 3.559 0.661 3.157; C -2.399 -3.181 -2.329; H 5.059 -4.070 -0.947; H 5.392 2.756 -2.437; H 2.786 -4.911 -0.242; H 3.205 4.003 -2.250; H 5.336 -1.661 -1.469; H 5.445 0.338 -1.879; H -3.461 -2.214 2.230; H 2.405 3.179 2.842; H -2.921 -0.804 -3.561; H 0.905 -3.253 -0.086; H 1.183 2.747 -1.461; H -0.424 -3.433 5.139; H -1.432 -2.004 4.774; H 0.268 -2.056 4.229; H -2.719 -4.600 2.361; H -3.130 -3.608 3.789; H -2.074 -5.021 3.967; H -0.218 -4.727 1.607; H 0.275 -5.015 3.296; H 0.979 -3.649 2.383; H 4.253 -0.770 1.661; H 5.501 -0.274 2.842; H 5.021 0.839 1.532; H 2.611 -1.273 3.516; H 2.262 -0.055 4.774; H 3.868 -0.831 4.715; H 4.548 2.611 3.346; H 4.979 1.427 4.599; H 3.402 2.244 4.668; H -2.276 -5.226 -1.624; H -1.808 -4.012 -0.398; H -0.691 -4.409 -1.729; H -4.396 -2.265 -2.522; H -3.985 -2.785 -0.869; H -4.402 -4.000 -2.108; H -2.788 -2.843 -4.471; H -2.753 -4.553 -3.978; H -1.230 -3.635 -4.126"}}}, "run_times": ["r²SCAN single point on a molecule, to choose its spin, in VASP (90 atoms): 159 s on 32 vCPUs (AMD EPYC).", "rev-vdW-DF2 relaxation of a crystal and its cell in VASP (180 atoms): 3,700 s on 16 vCPUs (AMD EPYC).", "single points on a crystal, up to r²SCAN+rVV10, in VASP (180 atoms): 2,354 s on 16 vCPUs (Intel Xeon).", "single points on a crystal, up to PBE0, in VASP (180 atoms): 28,723 s on 32 vCPUs (Intel Xeon).", "rev-vdW-DF2 single point on a molecule in its crystal's shape, in VASP (90 atoms): 404 s on 32 vCPUs (AMD EPYC).", "a search of a molecule's shapes, with the learned potential OrbMol-v2 (90 atoms): 319 s on 8 vCPUs (Intel Xeon).", "rev-vdW-DF2 relaxation of a molecule in VASP, 2 runs (90 atoms): 4,057 to 5,412 s each on 32 vCPUs (AMD EPYC, Intel Xeon).", "single points on a molecule, up to r²SCAN+rVV10, in VASP (90 atoms): 1,329 s on 32 vCPUs (Intel Xeon).", "single points on a molecule, up to PBE0, in VASP (90 atoms): 4,223 s on 32 vCPUs (AMD EPYC)."]}